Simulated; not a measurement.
{"formula": "BaGe4O9", "space_group": "P321", "property": "point defect", "of": {"defect": "interstitial H"}, "method": {"name": "HSE06 supercell at one k-point, with the atoms relaxed from where r²SCAN left them after a search in PBEsol, and corrected for its size, with r²SCAN's changes of energy in a larger supercell of 168 atoms", "program": "VASP 6.6.1, with our DFT code for the band gap and the permittivities, and pydefect 0.10.1 for the correction", "known_error": "This sort of defect wasn't checked systematically, but donors' levels deeper than 0.1 eV were 0.3 eV from measured ones on average, and anion vacancies' 0.5 eV; those tests had no larger supercell and no relaxation in the hybrid."}, "notes": ["Charges from +1 to −1 were calculated, in a supercell of 84 atoms whose images lie 9.5 Å apart. There, at one mean-value k-point, away from Γ, VASP relaxed 29 defect structures with PBEsol, and then, with r²SCAN, the best at each charge that the defect held. A relaxation stops, often at its first step in the second functional, once it is predicted to gain under 4 meV more in the first or 8 meV in the second, and that gain is counted. One that runs out of steps may have up to 50 meV left. The size correction (after Kumagai and Oba) uses a static permittivity of 9.8 to 12.0 by axis.", "Only its likeliest places were calculated, so a lower one may have been missed. Only the nearest neighbours are listed, so longer bonds may be left out.", "The remaining notes are on the crystal's structure and ground state.", "The gap in r²SCAN is typically 20 to 30% too narrow, by our tests."], "caution": "Some of these results are doubtful; see the notes after them.", "values": {"host_band_gap_eV": 5.26, "stable_charges": [1, -1], "transition_levels": [{"charges": "+1/-1", "above_valence_band_eV": 4.3, "below_conduction_band_eV": 0.96}]}, "structure": {"cell": {"a": 11.649, "c": 4.755}, "sites": [["Ba", "3e", 0.332, 0, 0], ["Ge", "1a", 0, 0, 0], ["Ge", "2d", "1/3", "2/3", 0.1011], ["Ge", "3f", 0.821, 0, 0.5], ["Ge", "6g", 0.1498, 0.6625, 0.5916], ["O", "3f", 0.5179, 0, 0.5], ["O", "6g", 0.0636, 0.1518, 0.2352], ["O", "6g", 0.1115, 0.7868, 0.6916], ["O", "6g", 0.182, 0.5885, 0.8752], ["O", "6g", 0.2502, 0.5137, 0.3256]], "relaxed_in": "r²SCAN", "starting_structure": "a calculated one from the Materials Project"}, "ground_state": {"method": "r²SCAN", "program": "our DFT code", "energy_above_hull_meV_per_atom": 0, "magnetic_order": "none"}, "notes_on_the_results": {"notes": ["The perfect crystal gains by a distortion that a defect or a carrier set off in another calculation, so it is probably unstable at 0 K, and these numbers are for the undistorted form.", "VASP then relaxed the perfect cell and four of the defect's structures in HSE06, on the same lattice. The perfect cell's atoms moved by up to 0.03 Å, which gained 0.07 eV, and the defect's structures were given the same moves beforehand. The valence-band top is the perfect cell's highest level, moved by r²SCAN's step from its k-point to the true top. The gap of 5.26 eV is HSE06's by our DFT code on r²SCAN's structure, plus the 0.06 eV by which relaxing widened it at the cell's k-point.", "With r²SCAN, VASP also relaxed the states that are stable or nearly so in a larger supercell, of 168 atoms whose images lie 12.6 Å apart, and corrected them likewise. That changed their energies by +0.05 eV at +1, +0.03 eV at 0 and +0.03 eV at −1. HSE06 wasn't run in that cell, and its energies at those charges are given the same changes.", "As the Fermi level rises through the gap, the defect's charge goes from +1 to −1. (+1/−1) lies 4.30 eV above the valence-band top and 0.96 eV below the conduction-band bottom. It takes more than one electron at once (negative U), and there the charge 0 lies 0.67 eV higher.", "Counting from the valence-band top, the study from r²SCAN's energies, in HSE06's gap of 5.20 eV on r²SCAN's structure, has (+1/−1) at 4.19 eV.", "At a charge of +1, it has 1 O at 0.96 Å. At a charge of −1, it has 1 O at 0.97 Å, and one O atom has moved 1.4 Å off its site.", "The defect's own relaxation in HSE06 gained 0.07 eV at +1, 0.05 eV at 0 and 0.08 eV at −1.", "From H₂ gas at 1000 K and 1 bar, whatever else that would form, H⁺ costs −2.45 eV with the Fermi level at the valence-band top.", "HSE06 often makes so wide a gap too narrow, by a few tenths of an eV or, in the widest, by over 2 eV, so levels may lie further from one edge or both than is given, and one just inside the true gap may be missed."]}, "run_times": {"this_property": ["Our DFT code, r²SCAN single point (42 atoms, 20 k-points): 28 s on 4 vCPUs (Intel Xeon 6975P-C).", "Our DFT code, HSE06 single point with band energies (42 atoms, 16 k-points, bands at 3 k-points): 3.6 min on 16 vCPUs (AMD EPYC).", "Our DFT code, r²SCAN single point with band energies (42 atoms, 45 k-points, bands at 4 k-points): 58 s on 4 vCPUs (Intel Xeon 6975P-C).", "Our DFT code, r²SCAN DFPT Γ-point phonons, permittivity and Born charges with their ground state (42 atoms, 20 k-points, further k-points of its own for the field's response): 2.7 min on 16 vCPUs (AMD EPYC).", "pydefect, finite-size charge corrections, 39 runs: 2 to 4 s each on 4 vCPUs, summing to 1.8 min.", "Its runs, timed or not, include those on the perfect crystal, and the semilocal search for the defect's structures."]}}